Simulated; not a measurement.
{"formula": "La3Ge6N11", "space_group": "P4bm", "property": "vacancy", "of": {"defect": "La vacancy", "site": ["La", "4c", 0.1797, 0.6797, 0.0108], "charge": 0}, "method": {"name": "r²SCAN supercell, relaxed in a fixed cell", "program": "dft", "known_error": "In 25 pure metals the vacancy's energy was 0.3 eV from the measured one on average and up to 1.1 eV off, and five vacancies other than O's in compounds with a gap were 0.2 to 1.1 eV too low; no alloy or metallic compound was checked, and of magnetic compounds only two oxides, whose O vacancies were 0.3 and 0.9 eV too high."}, "notes": ["It is in a supercell of 80 atoms that repeats every 10.2 Å.", "In the compound the chemical potential of La is at most its element's, and wherever it is lower, the vacancy costs less by as much.", "Only the neutral defect was calculated, though in a crystal with a gap a charged one may cost less.", "An element's sites are numbered in the order in which the structure lists them.", "The remaining notes are on the crystal's structure and ground state.", "The gap in r²SCAN is typically 20 to 30% too narrow, by our tests."], "structure": {"cell": {"a": 10.536, "c": 5.115}, "sites": [["La", "2a", 0, 0, 0], ["La", "4c", 0.1797, 0.6797, 0.0108], ["Ge", "4c", 0.3811, 0.8811, 0.063], ["Ge", "8d", 0.079, 0.2084, 0.547], ["N", "2b", 0.5, 0, 0.1143], ["N", "4c", 0.3487, 0.8487, 0.7108], ["N", "8d", 0.0788, 0.2214, 0.1877], ["N", "8d", 0.0804, 0.8177, 0.678]], "relaxed_in": "r²SCAN", "starting_structure": "a guess, made by putting other elements into another crystal's structure, and relaxing or resizing it with learned potentials"}, "values": {"formation_energy_with_its_atom_put_in_its_element_eV": 8.98, "the_same_with_no_atom_moved_eV": 11.37, "element_as": "double hcp La (space group P6_3/mmc)", "change_of_net_moment_muB": 1.0}, "ground_state": {"method": "r²SCAN", "program": "dft", "energy_above_hull_meV_per_atom": 0, "magnetic_order": "none"}, "notes_on_the_results": {"notes": ["Of the sites that DFT relaxed, the cheapest is La2.", "Relaxing moves the nearest atoms: 6 N by between 1.15 Å inwards and 0.34 Å outwards. That counts only the distance from the site, and the whole move is up to 2.48 Å. The distances that shorten by 0.4 Å or more, to under 3.6 Å, are 1 N–N from 3.54 to 1.17 Å, 1 Ge–N from 4.78 to 2.85 Å, 1 Ge–N from 5.02 to 3.00 Å, 1 Ge–N from 3.83 to 3.03 Å, 1 N–N from 5.00 to 3.04 Å, 1 N–N from 5.35 to 3.20 Å and 2 more, which may include new bonds.", "The crystal's gap in r²SCAN is 3.44 eV, and the vacancy leaves 1.0 electrons in it, about 0.5 eV above the valence band, and 3.0 empty states in it, about 2.2 eV above the valence band (from 1.9 to 2.4 eV in this cell), and 2.0 empty states in it, about 2.7 eV above the valence band. Further filled levels lie up to about 0.2 eV above the valence band.", "A learned potential (PET-OMat) gave DFT its first guess. It also pushed the atoms around this vacancy to look for other minima, and the lowest that it reached in that way led DFT to the form that counts. Such a search can miss a still lower one. Eight further starting structures for DFT, on one of the sites, had a new bond between two of the vacancy's anions, or one anion moved into the empty site. Those gave no clearly lower form. Also relaxed: La2 from a starting structure with an anion in the empty site, 0.45 eV higher (its largest move is N's 3.31 Å, its shortest new contact is N–N at 1.31 Å and its highest filled level lies about 1.5 eV above the valence band); La2 from a starting structure with an anion in the empty site, 0.49 eV higher (its largest move is N's 2.93 Å, its shortest new contact is N–N at 1.17 Å and its highest filled level lies about 0.5 eV above the valence band); La2 from a starting structure with an anion in the empty site, 0.55 eV higher (its largest move is N's 2.66 Å, its shortest new contact is N–N at 1.17 Å and its highest filled level lies about 0.6 eV above the valence band); La2 from its first guess, 0.57 eV higher; La2 from a starting structure with an anion in the empty site, 1.08 eV higher; La2 from a starting structure with bonded anions, 1.58 eV higher; La2 from a starting structure with bonded anions, 1.69 eV higher; La2 from a starting structure with bonded anions, 2.03 eV higher; La2 from a starting structure with bonded anions, 3.57 eV higher. A further site was relaxed only with that potential, which puts La1 higher, though it can misrank them."]}, "run_times": {"this_property": ["The learned potential PET-OMat, relaxations of a supercell with a vacancy (79 atoms, 2 defect positions): 1.9 min on 16 vCPUs (AMD EPYC).", "r²SCAN relaxation in a fixed cell, 23 runs (4 k-points): from 21 s (79 atoms, 6 steps) to 1.7 min (79 atoms, spin-polarised, 15 steps) on 16 vCPUs, summing to 20 min.", "r²SCAN single point, 28 runs (79 atoms, spin-polarised): from 18 s (4 k-points) to 3.0 min (3×3×3 k-mesh) on 16 vCPUs, summing to 15 min.", "r²SCAN single point, 2 runs (40 atoms): 12 s (8 k-points) and 36 s (54 k-points) on 4 vCPUs (AMD EPYC).", "Together these used 9.9 vCPU-hours.", "Its runs, timed or not, include those on the perfect crystal, but not any shared ones behind its element's energy."]}}